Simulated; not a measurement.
{"formula": "Ba3VO5", "space_group": "I4/mcm", "property": "refractive index and optical absorption", "method": {"name": "r²SCAN+U by independent particles, moved to HSE06's gap, without excitons, local fields, phonons or spin–orbit coupling", "program": "dft", "known_error": "We have no test on magnets, and in our tests on 54 other crystals with direct gaps over 1.2 eV, it missed the refractive index measured below the gap by 3% on average."}, "notes": ["The onsets share the error of HSE06's gap. In our tests on seven magnetic oxides of Ti or V, HSE06's gap was 0.9 to 2.2 eV wider than the measured one.", "Coordinates of k are in the reciprocal axes of the conventional cell.", "The remaining notes are on the crystal's structure and ground state.", "r²SCAN+U can choose the wrong magnetic order, or give one to a crystal that really has none.", "A U can give moments to a compound with one d electron that really has none, as it does the metal SrVO₃, and VO₂, whose ions really pair."], "caution": "Some of these results are doubtful; see the notes after them.", "values": {"refractive_index_at_long_wavelengths": 1.94, "electronic_permittivity": 3.77, "refractive_index_at_589_nm": 1.98, "birefringence_at_long_wavelengths": 0.005, "birefringence_at_589_nm": 0.001, "abbe_number": null, "onset_of_direct_absorption_at_1_per_μm_eV": 3.43, "onset_above_band_gap_eV": 0.89, "onset_of_direct_absorption_at_10_per_μm_eV": 5.8, "direct_absorption_at_589_nm_per_μm": 0, "efficiency_of_an_ideal_solar_cell_0.5_μm_thick_by_direct_absorption_percent": 1.6}, "structure": {"cell": {"a": 7.27, "c": 11.89}, "sites": [["Ba", "4a", 0, 0, 0.25], ["Ba", "8h", 0.1796, 0.6796, 0], ["V", "4b", 0, 0.5, 0.25], ["O", "4c", 0, 0, 0], ["O", "16l", 0.1358, 0.6358, 0.344]], "relaxed_in": "r²SCAN+U (U = 1 eV on V)", "starting_structure": "a calculated one from the Materials Project"}, "ground_state": {"method": "r²SCAN+U", "program": "dft", "energy_above_hull_meV_per_atom": 0, "magnetic_order": "antiferromagnetic", "kind_of_order_is_decided_in_this_method": false}, "notes_on_the_results": {"notes": ["Every transition is moved up by 1.46 eV, which makes the least direct gap 2.55 eV, as in HSE06. That is also its band gap.", "The transition across r²SCAN+U's least direct gap, at the zone-boundary point k = (0.5, 0.5, 0), is forbidden or nearly so: its Kane energy 2|p|²/m is under 0.01 eV. No transition at that point up to 3.0 eV higher has a mean Kane energy of 1 eV.", "Direct absorption that is under 1 per μm, but can still matter in a thick piece, begins at the least direct gap of 2.55 eV.", "Some polarisation reaches 1 per μm at 3.42 eV, but from 4.12 to 4.29 eV none does, and only at 4.36 eV do they all. By axis, it is first reached at 3.42 eV across c and 4.29 eV along c.", "Up to 10 eV, the mean ε₂, smoothed, has peaks of 0.41 at 3.9 eV, 3.1 at 6.9 eV and 6.2 at 9.3 eV.", "The mean index rises by 0.0324 from 656 to 486 nm, for an Abbe number of 30.3, which doesn't count, since the crystal absorbs at or near those wavelengths.", "Sunlight (AM1.5G) offers 5.7 mA/cm² above the band gap of 2.54 eV, of which a film 500 nm thick on a mirror, with no reflection at its front, absorbs 0.8. With only the radiative loss of a perfect absorber with that gap, a film's efficiency would be 1.6%. That is as uncertain as the absorption near the edge.", "The shift exceeds the gap that it corrects, so the strength of the absorption near the edge is uncertain. Where that absorption is strong, the index is uncertain too, even at long wavelengths. In a magnet one shift for all transitions is crude, and those within an ion's own shell, which colour many such crystals, are missing.", "A weaker band lies below the main absorption, and the onset at 1 per μm may be either's.", "The remaining notes are on the crystal's structure and ground state.", "The magnetic order is undecided, since the lowest states are too close to rank with confidence.", "The gap depends on the order: in r²SCAN+U and on the same k-points, another state, with a net moment of 1.0 μB per formula unit, has a gap that is 0.17 eV narrower."]}, "run_times": {"this_property": ["HSE06 single point with band energies (18 atoms, 3×3×3 k-mesh, bands at 6 k-points, spin-polarised): 3.9 min on 16 vCPUs (Intel Xeon).", "r²SCAN+U single point with independent-particle optics (18 atoms, 5×5×5 k-mesh, 103 empty bands, spin-polarised): 17 min on 4 vCPUs (AMD EPYC).", "r²SCAN+U single point with independent-particle optics (18 atoms, 5×5×5 k-mesh, 1 k-point for the optics, 65 empty bands, spin-polarised): 37 s on 16 vCPUs (AMD EPYC).", "Together these used 2.3 vCPU-hours."]}}